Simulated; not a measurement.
{"formula": "C5H4CuO4", "space_group": "P4_12_12", "property": "refractive index and optical absorption", "method": {"name": "r²SCAN+rVV10 by independent particles, moved to HSE06's gap, without excitons, local fields, phonons or spin–orbit coupling", "program": "dft", "known_error": "We have no test on magnets, and in our tests on 54 other crystals with direct gaps over 1.2 eV, it missed the refractive index measured below the gap by 3% on average."}, "notes": ["The onsets share the error of HSE06's gap. In our tests on nine magnetic oxides of copper, HSE06's gap was always wider than the measured one, by 1.4 eV on average.", "The remaining notes are on the crystal's structure and ground state.", "r²SCAN binds monovalent Cu in oxides too weakly against divalent Cu and the metal, by about 0.1 eV for each Cu atom in our test against measurement. So it makes Cu₂O unstable against CuO and Cu, though the real one is stable.", "Without a U, the gap in r²SCAN+rVV10 of a compound with moments on an open d shell can be several times too narrow.", "r²SCAN+rVV10 can choose the wrong magnetic order, or give one to a crystal that really has none."], "caution": "Some of these results are doubtful; see the notes after them.", "structure": {"cell": {"a": 6.601, "c": 11.886}, "sites": [["Cu", "4a", 0.2294, 0.2294, 0], ["H", "8b", 0.039, 0.6273, 0.7532], ["H", "8b", 0.1534, 0.7387, 0.6262], ["C", "4a", 0.8749, 0.8749, 0], ["C", "8b", 0.0365, 0.8713, 0.0866], ["C", "8b", 0.1654, 0.7052, 0.7151], ["O", "8b", 0.0244, 0.8023, 0.4235], ["O", "8b", 0.0148, 0.7529, 0.1688]], "relaxed_in": "r²SCAN+rVV10", "starting_structure": "a measured one from the Crystallography Open Database"}, "values": {"refractive_index_at_long_wavelengths": 1.7, "electronic_permittivity": 2.9, "refractive_index_at_589_nm": 1.73, "refractive_index_at_589_nm_by_polarisation": {"across c": 1.73, "along c": 1.71}, "birefringence_at_long_wavelengths": 0.018, "birefringence_at_589_nm": 0.019, "abbe_number": 39, "onset_of_direct_absorption_at_1_per_μm_eV": 4.12, "onset_above_band_gap_eV": 0.0, "onset_of_direct_absorption_at_10_per_μm_eV": 4.33, "direct_absorption_at_589_nm_per_μm": 0, "efficiency_of_an_ideal_solar_cell_0.5_μm_thick_by_direct_absorption_percent": 0.0}, "ground_state": {"method": "r²SCAN+rVV10", "program": "dft", "energy_above_hull_meV_per_atom": 207, "magnetic_order": "antiferromagnetic"}, "notes_on_the_results": {"notes": ["Every transition is moved up by 2.41 eV, which makes the least direct gap 4.12 eV, as in HSE06. That is also its band gap.", "The transition across r²SCAN+rVV10's least direct gap, at R, is weak: its Kane energy 2|p|²/m is 0.06 eV, as a mean over polarisations (0.01 across c and 0.16 along c). No transition at that point up to 3.0 eV higher has a mean Kane energy of 1 eV.", "The polarisations' onsets lie close together: their spread, from where one reaches 1 per μm to where all do, is 0.01 eV.", "Up to 11 eV, the mean ε₂, smoothed by 0.1 eV, has peaks of 0.63 at 4.4 eV, 1.4 at 6.3 eV and 3.8 at 8.9 eV.", "The shift exceeds the gap that it corrects, so the strength of the absorption near the edge is uncertain. Where that absorption is strong, the index is uncertain too, even at long wavelengths. In a magnet one shift for all transitions is crude, and those within an ion's own shell, which colour many such crystals, are missing.", "The order of its spins splits polarisations that the given structure makes alike, so the spread of the onsets is unsure, and the birefringence may owe something to that order.", "The remaining notes are on the crystal's structure and ground state.", "Its volume ends 6% smaller than in the measured structure from which it began."]}, "run_times": {"this_property": ["HSE06 single point with band energies (56 atoms, 18 k-points, bands at 6 k-points, spin-polarised): 1.9 min on 16 vCPUs (AMD EPYC).", "r²SCAN+rVV10 single point with independent-particle optics (56 atoms, 72 k-points, 264 bands, k·p interpolation between the k-points, spin-polarised): 3.4 min on 16 vCPUs (AMD EPYC).", "r²SCAN+rVV10 single point with independent-particle optics (56 atoms, 72 k-points, 1 k-point for the optics, 72 empty bands, spin-polarised): 2.9 min on 16 vCPUs (AMD EPYC).", "Together these used 2.2 vCPU-hours."]}}